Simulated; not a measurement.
{"formula": "CsTlGeBr4", "space_group": "I4mm", "property": "spin–orbit splittings at the band edges", "method": {"name": "r²SCAN with spin–orbit coupling", "program": "dft", "known_error": "In our tests on 11 semiconductors with no atom heavier than tellurium, r²SCAN's split-off energies were typically 5% under the measured ones (in Carrier and Wei, arXiv:cond-mat/0403409), while its gaps are usually too narrow, and its spin splittings have had only one test against measurement (Sakano et al., arXiv:1205.3005)."}, "notes": ["The bands, and so the gap, were made self-consistent with spin–orbit coupling, with no atom moved.", "Coordinates of k are in the reciprocal axes of the conventional cell.", "The remaining notes are on the crystal's structure and ground state.", "Without spin–orbit coupling, the gap in r²SCAN+rVV10 of a halide of Tl or Pb is typically about 10% too narrow."], "values": {"r²SCAN_gap_without_the_coupling_eV": 1.29, "r²SCAN_gap_with_the_coupling_eV": 1.22, "valence_top_at": "zone-boundary point k = (0.5, 0.5, 0.5)", "conduction_bottom_at": "zone-boundary point k = (0.5, 0.5, 0)", "valence_spin_splitting_meV": 0, "conduction_spin_splitting_meV": 0, "conduction_spin_splitting_coefficient_α_eV_Å": 0.27}, "structure": {"cell": {"a": 5.415, "c": 17.155}, "sites": [["Cs", "2a", 0, 0, 0], ["Tl", "2a", 0, 0, 0.2827], ["Ge", "2a", 0, 0, 0.6473], ["Br", "2a", 0, 0, 0.4659], ["Br", "2a", 0, 0, 0.7988], ["Br", "4b", 0, 0.5, 0.1467]], "relaxed_in": "r²SCAN+rVV10", "starting_structure": "a calculated one from the Alexandria database"}, "ground_state": {"method": "r²SCAN+rVV10", "program": "dft", "energy_above_hull_meV_per_atom": 54, "magnetic_order": "none"}, "notes_on_the_results": {"notes": ["Without the coupling, neither edge is a threefold level that lies clear of the other bands, so no split-off energy is given.", "Spins at the valence edge: the band's two branches lie within 1 meV of each other. The edge is a valley away from the k-points at which time reversal makes them meet, so it has no linear coefficient. Of such points the band comes nearest to the edge at the zone-boundary point k = (0.5, 0.5, 0), 9.6 meV lower, near which its branches part by 2αk, with α of 0.36 eV Å along [1 1 0], 0.14 along [1 −1 0], and next to nothing at right angles to both.", "Spins at the conduction edge: the band's two branches lie within 1 meV of each other. Near the zone-boundary point k = (0.5, 0.5, 0) they part by 2αk, with a linear coefficient α of 0.27 eV Å along [1 1 0], 0.17 along [1 −1 0], and next to nothing at right angles to both. The spins turn the opposite way to k as k goes round the point, in Dresselhaus's pattern. Their component along any one axis makes up at most 71% of their squared length, with each direction of k weighted by its splitting squared. The points that are equivalent to it, or nearly, have other axes, and over them all the share is 50%. Rashba's pattern makes up 4% of the spins' squared length, with the same weights."]}, "run_times": {"this_property": ["r²SCAN single point, 2 runs (7 atoms): 8 s (36 k-points) and 13 s (147 k-points) on 4 vCPUs (Intel Xeon).", "r²SCAN single point with band energies, 6 runs (7 atoms, 36 k-points): from 10 s (bands at 7 k-points) to 21 s (bands at 50 k-points) on 4 vCPUs (Intel Xeon), summing to 78 s.", "r²SCAN+SOC single point with band energies (7 atoms, 36 k-points, with a search for the band edges over many further k-points): 26 s on 16 vCPUs (Intel Xeon).", "Together these used 14 vCPU-minutes."]}}